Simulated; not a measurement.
{"formula": "ErRuGa3", "space_group": "Pm-3m", "property": "Mössbauer parameters", "of": {"nucleus": "99Ru"}, "method": {"name": "r²SCAN", "program": "our DFT code", "known_error": "In our tests its isomer shifts missed 11 measured ones by 0.06 mm/s on average, of a range of 1.9."}, "notes": ["The parameters are for atoms at rest. Velocities are for the γ ray of 89.4 keV. The coupling is eQVzz, for the excited level's tabulated quadrupole moment Q of +231 mb (Stone, IAEA, INDC(NDS)-0833, 2021).", "The isomer shift is against Ru metal, from the density at the nucleus by a straight line that is fitted to the measured shifts of 11 sites. Four of those are complex ions, which we calculated in salts of our own choice. We haven't compared this nucleus's calculated couplings with measured ones. Any hyperfine field from the 4f moments of Er is left out.", "The remaining notes are on the crystal's structure and ground state.", "Er is calculated as trivalent, with its 4f electrons held in the core, so their moment and levels are left out. Its PAW file is pslibrary's, regenerated with an added f projector that was set by agreement with VASP."], "caution": "Some of these results are doubtful; see the notes after them.", "structure": {"cell": {"a": 6.345}, "sites": [["Er", "3c", 0, 0.5, 0.5], ["Ru", "3d", 0.5, 0, 0], ["Ga", "1b", 0.5, 0.5, 0.5], ["Ga", "8g", 0.2113, 0.2113, 0.2113]], "relaxed_in": "r²SCAN", "starting_structure": "a calculated one from the Materials Project"}, "values": {"sites": {"Ru": {"isomer_shift_mm_per_s": -0.41, "quadrupole_coupling_mm_per_s": 0.23, "Vzz_1e21_V_per_m2": 2.91, "asymmetry": 0, "Vzz_axis": "along ⟨100⟩"}}}, "ground_state": {"method": "r²SCAN", "program": "our DFT code", "energy_above_hull_meV_per_atom": 0, "magnetic_order_without_4f_moments": "none"}, "notes_on_the_results": {"notes": ["At Ru, a coarser mesh of k-points changes the quadrupole coupling by 0.02 mm/s.", "By Löwdin's projections, Ru's d orbitals hold 7.48 electrons, and dxy + dx²−y² − (dxz + dyz)/2 − dz² is +0.09, with z along the axis of Vzz. These counts move charge from anions to cations, so they compare only between sites with like neighbours, and to about 0.03 electron. A positive imbalance makes Vzz more positive, but uneven p orbitals, which aren't counted, often outweigh it."]}, "run_times": {"this_property": ["Our DFT code, r²SCAN single point with electric field gradients, 2 runs (15 atoms): 20 s (500 k-points) and 36 s (686 k-points) on 4 vCPUs (AMD EPYC).", "Our DFT code, r²SCAN single point (15 atoms, 500 k-points): 28 s on 4 vCPUs (AMD EPYC).", "Together these used 5.6 vCPU-minutes."]}}